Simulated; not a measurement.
{"formula": "Sr3Al3TaSi2O14", "space_group": "P321", "property": "Bader charges", "method": {"name": "r²SCAN, with Bader's analysis of the density", "program": "our DFT code", "known_error": "In our tests on over 100 crystals, our DFT code's and VASP's mean charges of an element differed by 0.01 e in the median, and by about 0.3 e at most, in perchlorates, where our DFT code's match a calculation with all the electrons."}, "notes": ["Sites are numbered by element in the order of the structure's list, and are given only where an element's atoms differ by 0.05 e or more.", "A Bader charge is not an oxidation state: in a salt it's usually smaller, and in an alloy it also counts how the atoms share the space.", "Our own script averages the atoms' charges, and gives any maximum of the density on a bond between two like atoms of a non-metal or metalloid to those atoms.", "The values leave out spin–orbit coupling.", "The remaining notes are on the crystal's structure and ground state.", "In a wide-gap oxide of Ti, V, Nb, Ta, Mo or W, the gap in r²SCAN is typically 0 to 15% below the measured edge of absorption, by our tests."], "structure": {"cell": {"a": 8.234, "c": 5.006}, "sites": [["Sr", "3e", 0.4262, 0, 0], ["Al", "3f", 0.7419, 0, 0.5], ["Ta", "1a", 0, 0, 0], ["Si", "2d", "1/3", "2/3", 0.4712], ["O", "2d", "1/3", "2/3", 0.7902], ["O", "6g", 0.1032, 0.223, 0.7638], ["O", "6g", 0.1651, 0.6938, 0.3415]], "relaxed_in": "r²SCAN", "starting_structure": "a calculated one from the Materials Cloud three-dimensional crystals database, as copied in the data set Massive Atomic Diversity"}, "values": {"mean_charges_e": {"Sr": 1.68, "Al": 2.57, "Ta": 3.07, "Si": 3.31, "O": -1.6}, "charges_of_unlike_sites_e": {"O1": -1.64, "O2": -1.5, "O3": -1.69}, "mean_basin_volumes_Å3": {"Sr": 17.0, "Al": 3.5, "Ta": 8.8, "Si": 2.8, "O": 15.6}}, "ground_state": {"method": "r²SCAN", "program": "our DFT code", "energy_above_hull_meV_per_atom": 0, "magnetic_order": "none"}, "run_times": {"this_property": ["Our DFT code, r²SCAN single point with Bader charges (23 atoms, 180 k-points): 22 s on 4 vCPUs (AMD EPYC)."]}}